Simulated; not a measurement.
{"formula": "KCrSnTe3", "space_group": "P2_1/m", "property": "electric field gradients and quadrupole couplings", "method": {"name": "r²SCAN+rVV10", "program": "dft", "known_error": "In our tests on 74 crystals, none a known magnet or with a U, 83 quadrupole couplings lay typically 10% from the measured ones, but small ones can be far off, and in four salts with nearly degenerate d orbitals Fe's Mössbauer splittings were mostly 1.6 to 3 times too large."}, "notes": ["The gradients are for atoms at rest. Vzz is the tensor's principal value of largest size. A coupling is the size of eQVzz/h, for the isotope's tabulated quadrupole moment Q (Stone, IAEA, INDC(NDS)-0833, 2021). A site's number counts its element's sites in the structure's order.", "Spin–orbit coupling is left out, which can move the gradients at and beside Sn and Te. In our tests it moved some heavy elements' by next to nothing, and Bi's in Bi₂Se₃ by over half.", "The gradients are those of the magnetic state, whose order, uneven filling of the orbitals or slight distortion can give a site a gradient or an asymmetry that the structure's symmetry forbids. Where it makes a site's atoms differ, the largest is given. An NQR line leaves out the hyperfine field of that order, which would split it.", "The remaining notes are on the crystal's structure and ground state.", "Without a U, the gap in r²SCAN+rVV10 of a compound with moments on an open d shell can be several times too narrow.", "With spin–orbit coupling a gap in r²SCAN+rVV10 is usually too narrow, so it needn't be nearer the real one than the gap without.", "r²SCAN+rVV10 can choose the wrong magnetic order, or give one to a crystal that really has none."], "caution": "The crystal's structure or ground state is in some doubt; see the notes after the results.", "structure": {"cell": {"a": 8.103, "b": 4.191, "c": 11.833, "beta": 105.17}, "sites": [["K", "2e", 0.0511, 0.25, 0.1676], ["Cr", "2e", 0.553, 0.25, 0.1515], ["Sn", "2e", 0.3604, 0.25, 0.5398], ["Te", "2e", 0.2987, 0.25, 0.9438], ["Te", "2e", 0.6087, 0.25, 0.764], ["Te", "2e", 0.8115, 0.25, 0.3653]], "relaxed_in": "r²SCAN+rVV10", "starting_structure": "a calculated one from the Alexandria database"}, "values": {"sites": {"K": {"Vzz_1e21_V_per_m2": -1.64, "asymmetry": 0.49, "Vzz_axis": "at 39° to its shortest bond (to Te)", "isotope": "39K", "quadrupole_coupling_size_MHz": 2.4, "highest_NQR_line_MHz": 1.25}, "Cr": {"Vzz_1e21_V_per_m2": 0.61, "asymmetry": 0.03, "isotope": "53Cr", "quadrupole_coupling_size_MHz": 2.23, "highest_NQR_line_MHz": 1.12}, "Sn": {"Vzz_1e21_V_per_m2": -12.3, "asymmetry": 0.11}, "Te1": {"Vzz_1e21_V_per_m2": -4.19, "asymmetry": 0.29}, "Te2": {"Vzz_1e21_V_per_m2": 13.8, "asymmetry": 0.51}, "Te3": {"Vzz_1e21_V_per_m2": -18.1, "asymmetry": 0.29}}}, "ground_state": {"method": "r²SCAN+rVV10", "program": "dft", "energy_above_hull_meV_per_atom": 29, "magnetic_order": "antiferromagnetic"}, "notes_on_the_results": {"notes": ["The remaining notes are on the crystal's structure and ground state.", "The ground state's band edges weren't searched for again with spin–orbit coupling, so its gap with that may be too wide."]}, "run_times": {"this_property": ["r²SCAN+rVV10 single point with electric field gradients (24 atoms, 60 k-points, spin-polarised): 1.9 min on 16 vCPUs (Intel Xeon)."]}}